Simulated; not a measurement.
{"formula": "Ag5Au6In", "space_group": "Immm", "property": "band gap", "method": {"name": "HSE06, without phonons or spin–orbit coupling", "program": "dft", "known_error": "In our tests HSE06 closed several narrow gaps, of up to 0.3 eV, and an optical one of 0.75 eV. A zero can also be false where the real crystal has a lower symmetry."}, "structure": {"cell": {"a": 4.142, "b": 8.253, "c": 12.426}, "sites": [["Ag", "2a", 0, 0, 0], ["Ag", "4i", 0, 0, 0.328], ["Ag", "4j", 0.5, 0, 0.1637], ["Au", "4h", 0, 0.2486, 0.5], ["Au", "8l", 0, 0.2514, 0.1672], ["In", "2d", 0.5, 0, 0.5]], "relaxed_in": "r²SCAN", "starting_structure": "a calculated one from the Alexandria database"}, "values": {"band_gap_eV": 0.0, "band_gap_with_spin_orbit_eV": null}, "ground_state": {"method": "r²SCAN", "program": "dft", "energy_above_hull_meV_per_atom": 13, "band_gap_eV": 0.0, "band_gap_with_spin_orbit_eV": 0.0, "magnetic_order": "none"}, "notes_on_the_results": {"notes": ["HSE06 with spin–orbit coupling wasn't run, since so plain a metal would have no gap with it either."]}, "run_times": {"this_property": ["HSE06 single point with band energies (12 atoms, 128 k-points, bands at 10 k-points): 60 s on 16 vCPUs (AMD EPYC)."]}}